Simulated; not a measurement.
{"formula": "C5H5NO2", "space_group": "P2_12_12_1", "property": "effective masses", "method": {"name": "r²SCAN+rVV10 without spin–orbit coupling or phonons, as the bare bands' conductivity masses, averaged over each edge's carriers at 300 K", "program": "The DFT code and BoltzTraP2 26.3.1"}, "notes": ["A carrier's mass is the harmonic mean over directions.", "The distance to the next band is the least at one k-point, among the states within 0.1 eV of the edge.", "Values are capped at 50 mₑ. A heavier mass is only rough, and the interpolation's noise can make it far too light.", "Coordinates of k are in the reciprocal axes of the conventional cell.", "The remaining notes are on the crystal's structure and ground state.", "In a crystal of molecules, the gap in r²SCAN+rVV10 was typically 35 to 45% narrower than by G₀W₀ in our tests."], "caution": "The crystal's structure or ground state is in some doubt; see the notes after the results.", "structure": {"cell": {"a": 5.19, "b": 8.544, "c": 11.049}, "sites": [["C", "4a", 0.0577, 0.182, 0.0975], ["C", "4a", 0.0901, 0.0498, 0.0306], ["C", "4a", 0.1573, 0.6907, 0.3239], ["C", "4a", 0.175, 0.4353, 0.815], ["C", "4a", 0.2145, 0.5705, 0.885], ["H", "4a", 0.0088, 0.4303, 0.756], ["H", "4a", 0.0383, 0.3299, 0.511], ["H", "4a", 0.1927, 0.2781, 0.0918], ["H", "4a", 0.1546, 0.1839, 0.7067], ["H", "4a", 0.2482, 0.0333, 0.968], ["O", "4a", 0.0707, 0.6915, 0.8826], ["O", "4a", 0.1897, 0.8226, 0.2628], ["N", "4a", 0.0784, 0.4296, 0.4621]], "relaxed_in": "r²SCAN+rVV10", "starting_structure": "a measured one from the Crystallography Open Database"}, "values": {"electron_mass_mₑ": 5.0, "electron_masses_by_direction_mₑ": {"along a": 1.9, "along c": 25, "along b": 26}, "electron_density_of_states_mass_mₑ": 9.4, "effective_density_of_conduction_states_at_300_K_per_cm3": 7.2e+20, "conduction_bottom_at": "zone-boundary point k = (0.5, 0, 0)", "distance_to_the_next_conduction_band_eV": 0.0, "hole_mass_mₑ": 11, "hole_masses_by_direction_mₑ": {"along a": 3.9, "along b": "over 50", "along c": "over 50"}, "hole_density_of_states_mass_mₑ": 21, "effective_density_of_valence_states_at_300_K_per_cm3": 2.3e+21, "valence_top_at": "near k = (0.44, 0.33, 0)", "distance_to_the_next_valence_band_eV": 0.0}, "ground_state": {"method": "r²SCAN+rVV10", "program": "dft", "energy_above_hull_meV_per_atom": 174, "magnetic_order": "none"}, "notes_on_the_results": {"notes": ["Two bands meet at the conduction bottom, to within 5 meV.", "Holes, whose edge lies at a point near k = (0.44, 0.33, 0): 3.85 mₑ along a, 79 along b and 160 along c, with a harmonic mean of 10.8. Their density-of-states mass, with all bands and valleys, is 20.6 mₑ. At the edge's own wavevector, the next band lies 0.01 eV lower. Among the states within 0.1 eV of the edge, that vertical distance falls to zero.", "The remaining notes are on the crystal's structure and ground state.", "Its volume ends 6% smaller than in the measured structure from which it began. The calculation leaves out thermal and zero-point expansion.", "Learned potentials relaxed some other structures of this formula and put them higher, and DFT didn't calculate them, so one may still be lower."], "on_the_method": {"known_error": "We have no test on crystals of molecules or on bands as narrow as its electrons' and holes', whose masses depend strongly on the functional, and whose real carriers often hop as small polarons."}}, "run_times": {"this_property": ["r²SCAN+rVV10 single point with band energies, 6 runs (52 atoms, 24 k-points): from 5 s (bands at 2 k-points) to 2.0 min (bands at 144 k-points) on 16 vCPUs, summing to 6.0 min.", "BoltzTraP2, band interpolation and Boltzmann transport (52 atoms, 8 bands, 298 irreducible k-points): 5 s on 4 vCPUs (AMD EPYC).", "Together these used 96 vCPU-minutes."]}}